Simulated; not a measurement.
{"formula": "MgCd3Se4", "space_group": "P-43m", "property": "quasiparticle band gap", "method": {"name": "G₀W₀ from r²SCAN, without phonons or spin–orbit coupling, but for the values that name the coupling", "program": "dft", "known_error": "In our tests on 44 semiconductors without heavy atoms, none an oxide, G₀W₀ from r²SCAN missed the measured band gap by 0.15 eV on average, and was more often too wide."}, "notes": ["For the gap with spin–orbit coupling, each band edge is moved as the coupling moves it in r²SCAN.", "The DFT code gives the quasiparticle levels, and our own scripts extrapolate them in plane waves and k-points and interpolate them onto a denser mesh of k-points."], "structure": {"cell": {"a": 6.057}, "sites": [["Mg", "1a", 0, 0, 0], ["Cd", "3c", 0, 0.5, 0.5], ["Se", "4e", 0.2446, 0.2446, 0.2446]], "relaxed_in": "r²SCAN+rVV10", "starting_structure": "a calculated one from the Open Quantum Materials Database"}, "values": {"band_gap_eV": 2.38, "gap_type": "direct", "valence_top_at": "Γ", "conduction_bottom_at": "Γ", "least_direct_gap_eV": 2.38, "numerical_error_eV": 0.06, "quasiparticle_weight_at_valence_top": 0.78, "quasiparticle_weight_at_conduction_bottom": 0.81, "gap_between_the_same_states_in_r²SCAN_eV": 1.61, "gap_between_the_same_states_with_bare_exchange_eV": 7.3, "band_gap_with_spin_orbit_eV": 2.26, "least_direct_gap_with_spin_orbit_eV": 2.26}, "ground_state": {"method": "r²SCAN+rVV10", "program": "dft", "energy_above_hull_meV_per_atom": 8, "band_gap_eV": 1.55, "magnetic_order": "none"}, "notes_on_the_results": {"notes": ["G₀W₀ starts from r²SCAN without rVV10, whose gap on this structure is 1.61 eV.", "On 64 k-points, with the screening and the empty bands cut off at 100 eV, G₀W₀'s gap is an unconverged 2.24 eV. Extrapolating the mesh, from 32 and 64 points, changes that by +0.01 eV. Extrapolating the basis, by runs with harder PAW files and cutoffs of up to 260 eV on a coarser mesh, and by a remainder that is fitted to higher cutoffs in small cells, changes it by +0.12 eV. The numerical error is about ±0.06 eV, mostly from the basis."]}, "run_times": {"this_property": ["G₀W₀@r²SCAN quasiparticle energies with their ground state, 6 runs (8 atoms): from 9 s (4 k-points, 572 bands, 100 eV screening cutoff) to 66 s (4 k-points, 2,182 bands, 260 eV screening cutoff) on 4 vCPUs, summing to 2.8 min.", "G₀W₀@r²SCAN quasiparticle energies with their ground state (8 atoms, 4×4×4 k-mesh, 572 bands, 100 eV screening cutoff): 43 s on 16 vCPUs (AMD EPYC).", "r²SCAN single point, 2 runs (8 atoms): 5 s (54 k-points) and 8 s (256 k-points) on 4 vCPUs.", "r²SCAN single point with band energies, 2 runs (8 atoms, 54 k-points): 3 s (bands at 2 k-points) and 10 s (bands at 19 k-points) on 4 vCPUs.", "r²SCAN+SOC single point with band energies (8 atoms, 54 k-points, with a search for the band edges over many further k-points): 16 s on 4 vCPUs (AMD EPYC 9R45).", "Together these used 26 vCPU-minutes."]}}